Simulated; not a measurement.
{"formula": "CaB5O8(OH)·H2O", "space_group": "P2_1/c", "property": "orbital make-up of the electronic states", "method": {"name": "r²SCAN+rVV10, with Löwdin's projections of the states", "program": "our DFT code", "known_error": "In our tests on 61 crystals, our DFT code and VASP agreed within 0.05 eV on a centre and 1 point on a share nine times in ten, but another choice of orbitals often changes a share by 10 to 60% of itself, and typically moves a centre by 0.1 eV, or by 0.3 for an early metal's d and 0.7 for a metal's p."}, "notes": ["Our DFT code projects the states on free atoms' orbitals, made orthogonal by Löwdin's method, and our own script averages over energy, so counts and shares are approximate.", "A shell's centre is the mean energy of the middle 80% of its filled states, over all its element's atoms, and its marks are the means around their 10% and 90% points. Its count includes its share of the bonds, so a formally empty shell has one too.", "What a shell has below the lowest energy that is counted, as in the 2s bands of N, O and F, is left out, so its count can be short.", "Energies are from the valence-band top, and states are counted down to −12 eV. A shell may have gaps between its marks, so its centre is a mean and needn't be a level. Weight in a distant band can pull a mark far out, and the centre too.", "The shares of the highest filled and the lowest empty state are means over any states that are degenerate with them. Those within 0.3 eV can differ, since a flatter band nearby can outweigh that state.", "The empty d shell of Ca is projected on for the shares, and not for the counts.", "The d shell of Ca is wide enough to take in part of the neighbours' states, so its weight in the filled states can be too high.", "The remaining notes are on the crystal's structure and ground state.", "The gap in r²SCAN+rVV10 is typically 20 to 30% too narrow, by our tests."], "caution": "Some of these results are doubtful; see the notes after them.", "structure": {"cell": {"a": 6.511, "b": 19.355, "c": 6.513, "beta": 119.4}, "sites": [["Ca", "4e", 0.1813, 0.1933, 0.0414], ["H", "4e", 0.1213, 0.0391, -0.0542], ["H", "4e", 0.1764, 0.5426, 0.093], ["H", "4e", 0.374, 0.0519, 0.1571], ["B", "4e", 0.0872, 0.155, 0.551], ["B", "4e", 0.2222, 0.6841, 0.3487], ["B", "4e", 0.3229, 0.6716, 0.0417], ["B", "4e", 0.3239, 0.0491, 0.6478], ["B", "4e", 0.4866, 0.6599, 0.7685], ["O", "4e", 0.0099, 0.1912, 0.3204], ["O", "4e", 0.0921, 0.6659, 0.8764], ["O", "4e", 0.1082, 0.0813, 0.5249], ["O", "4e", 0.2149, 0.0718, 0.0677], ["O", "4e", 0.2724, 0.6905, 0.5745], ["O", "4e", 0.3, 0.1884, 0.7257], ["O", "4e", 0.3337, 0.5217, 0.1632], ["O", "4e", 0.3902, 0.6721, 0.282], ["O", "4e", 0.4733, 0.5855, 0.7393], ["O", "4e", 0.5023, 0.6781, 0.9968]], "relaxed_in": "r²SCAN+rVV10", "starting_structure": "a measured one from the Crystallography Open Database"}, "values": {"filled_shells": {"H 1s": {"electrons_per_atom": 0.4, "centre_eV": -6.56, "lower_mark_eV": -7.6, "upper_mark_eV": -3.7}, "B 2p": {"electrons_per_atom": 1.1, "centre_eV": -5.1, "lower_mark_eV": -7.6, "upper_mark_eV": -2.3}, "O 2p": {"electrons_per_atom": 4.9, "centre_eV": -3.2, "lower_mark_eV": -7.4, "upper_mark_eV": -0.7}}, "shares_within_0.3_eV_of_the_valence_band_top_percent": {"O 2p": 97, "B 2p": 1, "the rest": 1}, "shares_within_0.3_eV_of_the_conduction_band_bottom_percent": {"H 1s": 37, "O 2p": 5, "B 2p": 5, "Ca 3d": 3, "the rest": 50}, "shares_of_the_highest_filled_state_percent": {"O 2p": 98, "B 2p": 1, "the rest": 1}, "shares_of_the_lowest_empty_state_percent": {"H 1s": 34, "B 2p": 4, "O 2p": 4, "Ca 3d": 3, "the rest": 56}}, "ground_state": {"method": "r²SCAN+rVV10", "program": "our DFT code", "energy_above_hull_meV_per_atom": 8, "magnetic_order": "none"}, "notes_on_the_results": {"notes": ["The rest of the states lies in shells that aren't named, such as most elements' outer s, or in no orbital, as between the atoms. At the conduction-band bottom it is so large that the named shells are a poor description. Most metals' empty p shells aren't projected on, so their neighbours' counts and shares take in part of that weight."]}, "run_times": {"this_property": ["Our DFT code, r²SCAN+rVV10 single point with density of states, 2 runs (76 atoms, 75 k-points, 300-point k-mesh for the density of states): 4.0 min each on 16 vCPUs (AMD EPYC).", "Of these, the runs added for the analysis of the shells (methods run: r²SCAN+rVV10) used 64 vCPU-minutes.", "Of these, the runs added for the analysis of the band edges (methods run: r²SCAN+rVV10) used 65 vCPU-minutes.", "A calculation may also rest on runs that weren't added for it."]}}